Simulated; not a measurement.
{"step": "Al(CH3)2Cl* → Al(CH3)Cl* + CH3*", "face": "D0₂₃-ZrAl₃(110)", "about": "Part of a network of reactions for the thermal atomic layer deposition of ZrAl3 on itself. The slab was cut from the crystal at rev-vdW-DF2's lattice (a = 4.007, c = 17.296 Å), and is 8.6 Å thick, with its lowest 57% of atoms held and Al outermost. In rev-vdW-DF2 it had the lowest surface energy of 26 endings of 5 low-index faces that aren't polar, each in its smallest cell, at chemical potentials midway between those of the film's equilibria with its two neighbouring solids. In rev-vdW-DF2's tests of this slab with Cl, CO and an adatom, a finer k-mesh than the energies' moved an energy of adsorption by up to 0.03 eV (1.9%), a wider cell (where the site was the same) by 0.01 eV (0.7%), and more held layers by 0.05 eV (3.6%), where the percentages are of those energies' mean size. The film is taken to be this form of the crystal, though it may grow in another, or be amorphous.", "method": "Plane-wave PAW DFT in our DFT code. rev-vdW-DF2 made the structures and vibrations, from starts that learned potentials proposed, and r²SCAN+rVV10, optB88-vdW and RPBE are single points on those structures. optB88-vdW is close kin to rev-vdW-DF2, so their agreement shows little, and RPBE has no dispersion, so it binds large fragments too weakly. A star marks what is adsorbed. Each fragment is alone in its cell on a clean face, where a film that grows is crowded and rough. Energies are electronic, with no zero-point energy unless they say so. The slab is Al66Zr18, with its lowest 48 atoms held, in a cell of 1.47 nm² by 25 Å, with a dipole correction. Its k-mesh is 2×2 shifted for structures and 3×3 shifted for energies, which are extrapolated from a Gaussian smearing of 0.2 eV. Each energy had a search for lower electronic states. rev-vdW-DF2's also tested for a magnet, and the other methods have spin only where it found one. Wavenumbers are with the slab held still, so by the reduced mass the stretch of a bond to one of its atoms is too low, by up to about half where that atom is much the lighter. Reactants and products are each at their lowest found, and apart, from runs that aren't among those timed here. For a metal complex that any cycle doses, a whole silane, H2, O2, O3 and N2O, that is only among the forms in which it lands from the gas. Free molecules and solids were relaxed in rev-vdW-DF2 too, in cells and meshes of their own, and each method has one cutoff for them and the slab. Atoms count as bonded within 1.22 times the sum of their covalent radii plus 0.1 Å, and hollows of different stacking aren't told apart.", "search": "The learned potential PET-MAD began 18 scans and 40 guesses with the bonds half made, and refined the lowest, which it also tried at 24 other places. Another learned potential climbed from 32 copies of the lowest tops. DFT tried 3 of the lowest paths, and a lower one may exist. Moves between sites and conformers are taken to be faster than the step. One calculator jumped between all these structures, which is the likely cause of any warning on its trajectory's energy.", "known_errors": ["Against 15 barriers of small molecules on Ru, Rh, Ir and NiAl, derived from measurements (three are those of functionals that match molecular beams, one of them RPBE), the mean absolute error was 0.41 eV (46% of the mean size) in rev-vdW-DF2, 0.50 (55%) in r²SCAN+rVV10, 0.35 (39%) in optB88-vdW and 0.16 (18%) in RPBE. On average rev-vdW-DF2 put the 7 from the gas 0.56 eV (77%) too low, the 5 splittings on the surface 0.29 eV (31%) too low and the 3 recombinations 0.28 eV (22%) too high. In rev-vdW-DF2, 29 differences between them of over 0.2 eV (0.87 on average) were 58% off, and 86% had the right sign. So rev-vdW-DF2 missed our pass mark (0.2 eV and 25%, with differences under 50% off and 85% right in sign). RPBE met it. Trends between faces are barely tested. No measured case had a halogen, a precursor or a large ligand, or was on Mo or a silicide.", "In all 26 whole reactions that were checked against tabulated enthalpies (of metal halides, carbonyls and RuO₄), all four methods put the way from the gaseous precursor to the film too far uphill, by a mean 1.6 to 1.9 eV a molecule (47% to 57% of the mean size). Their spread doesn't show this error, and how it's shared among the steps is unknown.", "A random 162 steps were searched again on PET-MAD alone, about three times as hard and from another seed. In rev-vdW-DF2 its top was over 0.1 eV lower (about 14% of a typical barrier) in 24, and that much higher in 11. Only 10 of the lower ones were converged saddles that lead to the products, and those were at most 0.5 eV lower.", "As a test of the program alone, VASP made r²SCAN+rVV10 single points on the same structures for 1099 steps of smaller fragments without spin. Its barriers differed from our DFT code's by a mean 0.004 eV (0.6% of their mean size), and by at most 0.03."], "outcome": "On the lowest proposed path DFT found no saddle, and its start relaxed straight to the products. The top is no stationary point: DFT relaxed it with its reacting coordinates held where PET-MAD's path was highest, and with springs on any other bond within the adsorbate that was about to part.", "top_above_the_reactants_eV": {"rev-vdW-DF2": -0.05, "r²SCAN+rVV10": -0.03, "optB88-vdW": -0.06, "RPBE": -0.07, "range": "0.04 eV, of values near zero (0.03 eV without RPBE)"}, "top_above_the_free_molecule_eV": {"rev-vdW-DF2": -1.52, "r²SCAN+rVV10": -1.65, "optB88-vdW": -1.48, "RPBE": -0.67, "range": "0.98 eV, 74% of their mean size (0.17 eV without RPBE)", "signs": "agree"}, "reaction_energy_eV": {"rev-vdW-DF2": -0.04, "r²SCAN+rVV10": 0.04, "optB88-vdW": -0.05, "RPBE": -0.2, "range": "0.24 eV, of values near zero (0.09 eV without RPBE)", "signs": "differ"}, "rates": {"about": "By transition-state theory, at kT/h over the highest in free energy of the top and the two sides, with no tunnelling, diffusion or count of equivalent paths. Where two fragments meet, a constant is per site, and is to be multiplied by both coverages. The adsorbate's atoms vibrate harmonically on a rigid slab, with imaginary modes and those under 50 cm⁻¹ raised to that, which understates the entropy of what is loosely bound.", "°C": [200, 300, 400], "forward": {"rev-vdW-DF2_zero_point_change_to_the_top_eV": -0.01, "rev-vdW-DF2_prefactor_over_the_top_at_300_°C_per_s": "5.5e+12", "log10_rate_constant_per_s": {"rev-vdW-DF2": [13.0, 13.1, 13.1], "r²SCAN+rVV10": [13.0, 13.1, 13.0], "optB88-vdW": [13.0, 13.1, 13.1], "RPBE": [13.0, 13.1, 13.1], "range": [0.0, 0.0, 0.1], "range_without_RPBE": [0.0, 0.0, 0.1]}}, "backward": {"rev-vdW-DF2_zero_point_change_to_the_top_eV": 0.0, "rev-vdW-DF2_prefactor_over_the_top_at_300_°C_per_s": "5.1e+11", "log10_rate_constant_per_s": {"rev-vdW-DF2": [11.5, 11.6, 11.7], "r²SCAN+rVV10": [12.3, 12.3, 12.2], "optB88-vdW": [11.3, 11.5, 11.6], "RPBE": [9.8, 10.2, 10.5], "range": [2.5, 2.1, 1.7], "range_without_RPBE": [1.0, 0.8, 0.6]}}, "from_the_gas": {"about": "Of an ideal gas that is trapped at every collision, and then either leaves or takes this step, on 15 sites a nm².", "collisions_per_site_and_s_at_10_Pa": [8400.0, 7600.0, 7000.0], "log10_chance_per_collision": {"rev-vdW-DF2": [0.0, 0.0, 0.0], "r²SCAN+rVV10": [0.0, 0.0, 0.0], "optB88-vdW": [0.0, 0.0, 0.0], "RPBE": [-0.1, -0.3, -0.7], "range": [0.1, 0.3, 0.7], "range_without_RPBE": [0.0, 0.0, 0.0]}}}, "in_rev-vdW-DF2": {"apart": {"Al(CH3)2Cl*": "Al to 3 Al and 1 Zr; C to 1 Al; Cl to 1 Al", "Al(CH3)Cl*": "Al to 4 Al and 1 Zr; Cl to 1 Al", "CH3*": "C to 1 Al"}, "along_the_path": {"top": {"eV_against_the_top_on_the_structures_mesh": 0.0, "parting_Al1–C2_Å": 2.57, "bonded": "Al to 4 Al and 1 Zr; C to 1 Al; Cl to 1 Al"}, "after": {"eV_against_the_top_on_the_structures_mesh": -0.09, "parting_Al1–C2_Å": 3.19, "bonded": "Al to 4 Al and 1 Zr; C to 1 Al; Cl to 1 Al"}}, "at_the_top": {"bonds_to_the_slab_Å": {"Al1–Al(s)": [2.75, 2.99, 3.03, 3.13], "Al1–Zr(s)": [2.85], "C2–Al(s)": [2.08], "Cl10–Al(s)": [2.4]}, "own_bonds_Å": {"Al1–C6": 1.98, "Al1–Cl10": 2.36}, "bader_charge_e": -1.15, "bader_charges_e": {"Al1": 1.22, "C2": -0.79, "C6": -0.71, "Cl10": -0.88}, "work_function_eV": {"clean": 4.21, "with_it": 4.28}, "d_band_centre_of_the_bonded_atoms_when_clean_eV": 1.24, "largest_move_of_a_slab_atom_Å": 0.23, "wavenumbers_cm-1": "42i 55 69 89 96 114 140 155 174 194 225 302 406 565 599 624 641 658 1176 1191 1381 1391 1394 1407 2904 2918 2955 2985 3001 3008", "structure_Å": "Al1 0.00 0.00 1.36; C2 -2.41 0.13 2.25; H3 -2.75 -0.89 2.47; H4 -3.21 0.83 2.56; H5 -1.60 0.35 2.97; C6 0.87 1.04 2.80; H7 1.92 1.24 2.52; H8 0.88 0.49 3.76; H9 0.39 2.01 2.98; Cl10 0.18 -2.20 2.17; Zr(s) -0.02 0.07 -1.49; Al(s) -0.52 2.58 -0.06; Al(s) -2.44 0.51 0.21; Al(s) 2.58 -0.47 -0.35; Al(s) 0.53 -2.56 -0.17"}}, "notes": ["Another path has a saddle in rev-vdW-DF2, at +0.16 eV from this top.", "In rev-vdW-DF2, r²SCAN+rVV10, optB88-vdW, RPBE the top lies below the reactants or the products, so the barrier is only the rise to the higher of those."], "run_times": ["a search for a fragment's poses with the learned potential PET-MAD (94 atoms): 1,311 s on 16 vCPUs (Intel Xeon).", "a search for a step's saddles with the learned potential PET-MAD (94 atoms): 1,165 s on 16 vCPUs (Intel Xeon).", "rev-vdW-DF2 search for a saddle and its ends in our DFT code, with the learned potential PET-MAD choosing the steps, 2 runs (94 atoms): 149 to 507 s each on 16 vCPUs (AMD EPYC).", "rev-vdW-DF2 relaxation of a slab in our DFT code (84 atoms): 34 s on 16 vCPUs (Intel Xeon).", "rev-vdW-DF2 single point on a slab in our DFT code, with a search for lower electronic states, 3 runs (84 to 94 atoms): 63 to 272 s each on 16 vCPUs (AMD EPYC, Intel Xeon).", "r²SCAN+rVV10 single point on a slab in our DFT code, with a search for lower electronic states, 2 runs (84 to 94 atoms): 99 to 104 s each on 16 vCPUs (AMD EPYC).", "optB88-vdW single point on a slab in our DFT code, with a search for lower electronic states, 2 runs (84 to 94 atoms): 49 to 56 s each on 16 vCPUs (AMD EPYC).", "RPBE single point on a slab in our DFT code, with a search for lower electronic states, 2 runs (84 to 94 atoms): 31 to 88 s each on 16 vCPUs (AMD EPYC, Intel Xeon).", "searches for saddles and their ends with a learned potential, and not DFT (94 atoms): 37 s on one shared H100.", "rev-vdW-DF2 force constants of an adsorbate by finite differences in our DFT code, 2 runs (94 atoms): 652 to 729 s each on 16 vCPUs (Intel Xeon)."]}